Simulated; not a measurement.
{"what": "The least recoil energy that knocks O off a surface, as in sputtering and in the ion step of plasma atomic layer etching", "surface": "bare NiO(100)", "kick": "It's given to the O atom, along the outward normal.", "series": "Other records change the material, its ending, the modifier, its coverage, the kicked atoms or the angle.", "method": "Born–Oppenheimer molecular dynamics in plane-wave PAW DFT, with r²SCAN in VASP, a cutoff of 400 eV and no dipole correction. It has Γ alone, Gaussian smearing of 0.08 eV, whose free energy it follows, and the PAW files Ni and O.", "search": "The kicked atoms are given one common velocity, and the rest start still, at 0 K. Velocity Verlet moves them on VASP's forces, with no thermostat and a time step that keeps each move under about 0.1 Å. As bonds stretch, the electrons are solved again from spin-polarised starts, and a lower state is taken. A trial near the threshold then goes back to about where that state became the lower. The energy that it still gains is added to the outward motion of the kicked atoms and their ligands. A trial ends once the leading atom has turned back, or has come clear, with whatever it carries, by 2.5 Å more than the covalent radii's sum and at least 4 Å, or by 0.8 Å less once it's over the whole slab and pulled by under 0.2 eV/Å. One that does neither in 1.6 ps or 700 steps, or that nears the slab's next image, counts as not leaving. One that is clear counts as leaving if it has energy to spare. That is its kinetic energy along the normal, less the binding that remains and the numerical drift of the total energy, of which a hot molecule, or one with atoms that weren't kicked, is charged only its rise's share. The binding comes from the slab and the fragment calculated apart, each neutral and as it stands. Kicks are tried until one that takes it off and one that doesn't lie within 6%. That assumes that a stronger kick never does less, which can fail where the atom runs into others or can take them with it. Where that seemed likely, a weaker kick was tried too.", "limits": "This is one site and one direction, and counts only the first flight. What leaves is taken to be neutral, and the electrons stay in their lowest state that was found. Their total spin is free to change, which a real flight may be too quick for, and would then cost more. There are no vibrations, which would spread the threshold, and no spin–orbit coupling, which would lower it for a heavy open-shell atom. It isn't the ion energy at which sputtering begins, since an ion passes on only part of its energy, and that has to be turned outwards.", "check_against_measurements": "Three thresholds in r²SCAN were checked against electron-beam damage. A threshold's largest part is the energy to free an atom, which was checked by 24 elements' cohesive energies, without zero-point or spin–orbit terms. In r²SCAN those are a mean of 0.36 eV (6%) off, and the differences between elements 0.51 eV (25%), of which 94% have the right sign. The three thresholds meet the marks that were set beforehand, and those differences miss theirs, of 20%. Neither check has a surface of this sort, so it's unchecked.", "slab": "Ni₄₈O₄₈, over 138 Å². The slab was cut from the bulk crystal, with 3 planes, of which the lowest is held. Its (111) planes of Ni have opposed moments, and the lattice is cubic, at that state's relaxed volume. Its back is bare and relaxed. No Hubbard U is applied to Ni. Its lattice is r²SCAN+rVV10's, from our DFT code. Its free atoms were relaxed in r²SCAN in VASP, to a largest force of 0.03 eV/Å.", "threshold_in_r²SCAN": {"eV": 7.27, "between_eV": [7.184, 7.579], "found": "where the spare energy vanishes, by interpolation", "the_O_leaves_just_above_it_as": "O", "ratio_to_the_frozen_removal_energy": 1.05}, "the_kicked_atoms": {"about": "In r²SCAN, before the kick. Bonds are judged by distance, up to 1.25 times the covalent radii's sum, but none is counted between a compound's cations, and only one for an H on a non-metal. Bader's charges scatter by about 0.1 e between like atoms.", "kicked_mass_Da": 16.0, "depth_of_the_O_under_the_highest_atom_Å": 0.0, "bonds_to_the_rest_Å": {"O–Ni": [2.06, 2.07, 2.07, 2.08, 2.08]}, "Bader_charges_e": {"the_kicked_O": -1.22, "mean_of_the_atoms_that_hold_it": {"Ni": 1.21}}, "the_slab's_gap_on_these_k_points_eV": 1.68, "the_slab's_moment_μB": 0.0}, "frozen_removal_energy": {"about": "The energy to take the kicked atoms far away with every atom frozen, theirs and the slab's, as single points on the r²SCAN structure. The slab and the free atoms are each neutral, and each the lowest that a few starting spins led to. The other methods start from r²SCAN's electronic states, and only rVV10 has long-range dispersion. Nothing relaxes, so it's more than a desorption energy.", "eV": {"r²SCAN": 6.92, "r²SCAN+rVV10": 7.05, "PBEsol": 6.24, "RPBE": 5.29, "HSE06": 6.96}, "the_methods": "agree that it costs energy", "spread_eV": 1.76, "spread_%_of_r²SCAN's": 25.4, "moments_in_r²SCAN_μB": {"free O": 2, "the slab that is left": 0.0}}, "trials_in_r²SCAN": [{"kick_eV": 7.184, "outcome": "O comes clear, but would fall back", "after_fs": 124, "steps_calculated": 62, "highest_rise_Å": 3.97, "kinetic_energy_along_the_normal_eV": 0.03, "binding_that_remains_eV": 0.34, "spare_eV": -0.1, "gained_by_changes_of_spin_state_eV": 0.05, "drift_of_the_total_energy_%_of_the_kick": -2.9}, {"kick_eV": 7.579, "outcome": "O leaves", "after_fs": 88, "steps_calculated": 52, "highest_rise_Å": 4.06, "kinetic_energy_along_the_normal_eV": 0.45, "binding_that_remains_eV": 0.27, "spare_eV": 0.38, "gained_by_changes_of_spin_state_eV": 0.07, "drift_of_the_total_energy_%_of_the_kick": -2.7}, {"kick_eV": 9.989, "outcome": "O leaves", "after_fs": 52, "steps_calculated": 51, "highest_rise_Å": 4.02, "kinetic_energy_along_the_normal_eV": 2.99, "binding_that_remains_eV": 0.37, "spare_eV": 2.79, "gained_by_changes_of_spin_state_eV": 0.02, "drift_of_the_total_energy_%_of_the_kick": -1.7}], "the_slowest_flight_that_left": {"about": "In r²SCAN, after the kick of 7.579 eV. The rise, the kinetic energy and the pull are along the normal, for the centre of mass of the kicked atoms with any ligands that hung on them, less any that have broken away. Their moment is that within the PAW spheres, which hold only part of it.", "columns": ["fs", "rise_Å", "kinetic_energy_eV", "the_cell's_potential_energy_eV", "pull_back_eV_per_Å", "moment_μB"], "rows": [[5.72, 0.54, 6.97, 0.6, 1.98, 0.04], [11.86, 1.07, 5.53, 1.98, 3.37, 0.07], [17.73, 1.52, 3.91, 3.51, 3.76, 0.25], [26.56, 2.04, 2.23, 5.09, 2.59, 0.68], [38.09, 2.57, 1.42, 5.9, 1.21, 1.09], [49.83, 3.01, 0.97, 6.29, 0.86, 1.18], [67.01, 3.54, 0.62, 6.59, 0.49, 1.28], [88.01, 4.06, 0.45, 6.73, 0.25, 1.35]], "hardest_pull_eV_per_Å": 3.77, "at_a_rise_of_Å": 1.43, "as_O_comes_clear": {"angle_from_the_normal_deg": 5, "kinetic_energy_of_its_sideways_motion_eV": 0.0, "kinetic_energy_of_the_slab_eV": 0.19, "largest_move_of_an_atom_of_the_slab_Å": 0.17}}, "least_energy_of_a_particle_that_could_give_the_kick": {"about": "By the kinematics of one elastic head-on collision, from the r²SCAN threshold. They hold only for one direct hit from behind the atom, as by an electron that has crossed a thin foil, and aren't thresholds for a plasma's ions.", "an_ion_eV": {"He": 11.3, "Ne": 7.36, "Ar": 8.9, "Kr": 13.5, "Xe": 18.8}, "an_electron_keV": 50.5}, "tests_of_the_method": {"The frozen removal energy in r²SCAN on a shifted 2×2 mesh": {"eV": 7.07, "difference_eV": 0.15, "difference_%": 2.2}}, "structure": {"about": "In Å, with atoms counted from 0.", "cell": [[11.737, 0.0, 0.0], [0.0, 11.737, 0.0], [0.0, 0.0, 18.1]], "symbols": ["Ni", "Ni", "Ni", "Ni", "Ni", "Ni", "Ni", "Ni", "Ni", "Ni", "Ni", "Ni", "Ni", "Ni", "Ni", "Ni", "O", "O", "O", "O", "O", "O", "O", "O", "O", "O", "O", "O", "O", "O", "O", "O", "Ni", "Ni", "Ni", "Ni", "Ni", "Ni", "Ni", "Ni", "Ni", "Ni", "Ni", "Ni", "Ni", "Ni", "Ni", "Ni", "O", "O", "O", "O", "O", "O", "O", "O", "O", "O", "O", "O", "O", "O", "O", "O", "Ni", "Ni", "Ni", "Ni", "Ni", "Ni", "Ni", "Ni", "Ni", "Ni", "Ni", "Ni", "Ni", "Ni", "Ni", "Ni", "O", "O", "O", "O", "O", "O", "O", "O", "O", "O", "O", "O", "O", "O", "O", "O"], "positions": [[0.016, 11.733, 2.016], [0.016, 2.931, 2.016], [0.016, 5.865, 2.016], [0.016, 8.799, 2.016], [5.885, 11.733, 2.016], [5.885, 2.931, 2.016], [5.885, 5.865, 2.016], [5.885, 8.799, 2.016], [2.951, 11.733, 2.016], [2.951, 2.931, 2.016], [2.951, 5.865, 2.016], [2.951, 8.799, 2.016], [8.819, 11.733, 2.016], [8.819, 2.931, 2.016], [8.819, 5.865, 2.016], [8.819, 8.799, 2.016], [1.479, 1.464, 2.0], [1.479, 4.398, 2.0], [1.479, 7.332, 2.0], [1.479, 10.266, 2.0], [7.348, 1.464, 2.0], [7.348, 4.398, 2.0], [7.348, 7.332, 2.0], [7.348, 10.266, 2.0], [4.414, 1.464, 2.0], [4.414, 4.398, 2.0], [4.414, 7.332, 2.0], [4.414, 10.266, 2.0], [10.282, 1.464, 2.0], [10.282, 4.398, 2.0], [10.282, 7.332, 2.0], [10.282, 10.266, 2.0], [1.464, 1.464, 4.057], [1.464, 4.398, 4.057], [1.464, 7.332, 4.057], [1.464, 10.266, 4.057], [7.333, 1.464, 4.057], [7.333, 4.398, 4.057], [7.333, 7.332, 4.057], [7.333, 10.266, 4.057], [4.398, 1.464, 4.057], [4.398, 4.398, 4.057], [4.398, 7.332, 4.057], [4.398, 10.266, 4.057], [10.267, 1.464, 4.057], [10.267, 4.398, 4.057], [10.267, 7.332, 4.057], [10.267, 10.266, 4.057], [11.734, 11.733, 4.057], [11.734, 2.931, 4.057], [11.734, 5.865, 4.057], [11.734, 8.799, 4.057], [5.865, 11.733, 4.057], [5.865, 2.931, 4.057], [5.865, 5.865, 4.057], [5.865, 8.799, 4.057], [2.931, 11.733, 4.057], [2.931, 2.931, 4.057], [2.931, 5.865, 4.057], [2.931, 8.799, 4.057], [8.8, 11.733, 4.057], [8.799, 2.931, 4.057], [8.8, 5.865, 4.057], [8.8, 8.799, 4.057], [11.713, 11.733, 6.105], [11.713, 2.93, 6.104], [11.713, 5.865, 6.105], [11.713, 8.799, 6.105], [5.844, 11.733, 6.104], [5.844, 2.93, 6.104], [5.844, 5.865, 6.104], [5.844, 8.799, 6.104], [2.91, 11.733, 6.104], [2.91, 2.93, 6.104], [2.91, 5.865, 6.104], [2.91, 8.799, 6.105], [8.779, 11.733, 6.105], [8.778, 2.93, 6.104], [8.778, 5.865, 6.104], [8.778, 8.799, 6.104], [1.448, 1.463, 6.116], [1.448, 4.398, 6.117], [1.448, 7.332, 6.117], [1.448, 10.266, 6.117], [7.317, 1.464, 6.116], [7.317, 4.398, 6.116], [7.317, 7.332, 6.116], [7.317, 10.266, 6.117], [4.383, 1.463, 6.116], [4.382, 4.398, 6.116], [4.382, 7.332, 6.117], [4.382, 10.266, 6.117], [10.251, 1.463, 6.117], [10.251, 4.398, 6.116], [10.251, 7.332, 6.117], [10.251, 10.266, 6.117]], "held_atoms": [0, 1, 2, 3, 4, 5, 6, 7, 8, 9, 10, 11, 12, 13, 14, 15, 16, 17, 18, 19, 20, 21, 22, 23, 24, 25, 26, 27, 28, 29, 30, 31], "kicked_atoms": [80], "direction_of_the_kick": [0, 0, 1], "moves_of_over_0.2_Å_by_the_end_of_the_trial_at_7.579_eV": {"O 80": [0.09, 0.01, 4.06]}}, "run_times": ["r²SCAN relaxation in VASP (96 atoms): 370 s on 32 vCPUs (Intel Xeon).", "single point in VASP (r²SCAN), 7 runs (95 to 96 atoms): 142 to 784 s each on 32 vCPUs (AMD EPYC, Intel Xeon).", "single points of a free atom or molecule in VASP, in several spin states (r²SCAN) (1 atoms): 37 s on 16 vCPUs (AMD EPYC).", "a leg of a r²SCAN trajectory in VASP, 8 runs (96 atoms): 1,986 to 5,449 s each on 32 vCPUs (AMD EPYC, Intel Xeon).", "single points in VASP (r²SCAN, r²SCAN+rVV10, PBEsol, RPBE), 2 runs (95 to 96 atoms): 439 to 871 s each on 32 vCPUs (AMD EPYC).", "single points of a free atom or molecule in VASP, in several spin states (r²SCAN, r²SCAN+rVV10, PBEsol, RPBE) (1 atoms): 45 s on 16 vCPUs (AMD EPYC).", "r²SCAN single point in VASP, with Bader's charges by critic2 (96 atoms): 344 s on 32 vCPUs (AMD EPYC).", "single points in VASP (r²SCAN, HSE06), 2 runs (95 to 96 atoms): 949 to 1,284 s each on 32 vCPUs (AMD EPYC, Intel Xeon).", "single points of a free atom or molecule in VASP, in several spin states (r²SCAN, HSE06) (1 atoms): 55 s on 16 vCPUs (AMD EPYC)."]}